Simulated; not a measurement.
{"series": "Selective deposition: a molecule's loss from a layer of each inhibitor on amorphous MoO₃ with 4.1 OH per nm² (a model of molybdenum's native oxide), by H₂O [water]", "what_changes": "the inhibitor", "about": "These values are gathered from the members' own records, and the series may have further members that aren't given here. A pair of members is compared in the methods that have both. The methods disagree on it if two put it in opposite orders, each by more than any stated margin, and it's otherwise too close to tell if one is within that margin. Signs are counted likewise. A percentage is null where the mean size is within the margin. Agreement between methods doesn't show that they're right.", "quantities": [{"quantity": "the energy of the fastest reaction's top, from the reactants, in eV", "methods_and_checks": ["Each member is the first loss from one small, full layer, of a molecule from its better-held half (or of the nearest pairs, for a disulfide). A molecule's going back as it came is left out of the losses by heat. Which sorts were searched depends on what lies near those molecules, such as a proton of the face's, so a difference between members may be their packings' doing. A lower path, or another reaction altogether, may exist. Plane-wave PAW DFT on slabs in the DFT code. Learned potentials proposed the structures, r²SCAN+rVV10 converged them, and any other method is a single point on those. Energies have no zero-point terms. The fastest of the searched reactions is taken for each member, by transition-state theory at 250 °C and 10 Pa, so its sort can change along the series. No rate can exceed the gas's collisions with a site. A star marks what is bound to the surface, and an amorphous face is one small patch, whose sites may not be typical. A product can fall back until its by-product leaves, or until a further step uses it up, which is assumed to take a second. An H atom that splits off an arriving molecule on a metal is assumed not to return. This method's transition states missed our check against measurements: r²SCAN+rVV10 put 18 of 19, mostly of small molecules on silicon and metals, lower against the gas than experiments do, and was off by 0.38 eV on average (76% of their mean size, or 3.7 decades in a rate at 250 °C), and rev-vdW-DF2 by 0.30 eV (59%). A second check judged r²SCAN+rVV10's mean errors by pass marks that we fixed beforehand. Its measurements are mostly of small molecules, and its desorptions mostly of weakly bound ones, near 200 K. The 55 free-energy barriers to desorption from metals were 22% off, mostly too high, which passes, but is no better than guessing one value for all (rev-vdW-DF2 was 30% off, mostly too low, and misses). Without Au and Ag r²SCAN+rVV10's error is 32%, which would miss. The 31 on bare oxides and graphite were 18% off, which passes (rev-vdW-DF2 was 29% off, and misses). The 20 prefactors of desorption were 1.5 decades off, mostly too high, which only just passes, but is no better than guessing one value for all. The 16 free-energy barriers to a first reaction on metals were 26% off, mostly too low, which misses (rev-vdW-DF2 was 26% off, mostly too low, and misses). The 14 free-energy barriers to a layer's decomposition on metals were 51% off, mostly too high, which misses, and is no better than guessing one value for all (rev-vdW-DF2 was 50% off, and misses). The worst was four times too high, in a perfect layer that left its fragments no free site, and 3 more layers gave no value. The 10 chances that a precursor reacts at a collision were 4.2 decades off, too high in 8, which misses, and is no better than guessing one value for all (rev-vdW-DF2 was 4.0 decades off, too high in 8, and misses). About half of those references are our estimates from the dose that saturates a face, whereas the calculation is for its best site. The 12 chances that H₂ or CH₄ reacts at a collision with a metal were 1.6 decades off, too high in 12, which passes (rev-vdW-DF2 was 1.0 decades off, too high in 10, and passes). The 43 full layers' densities were 27% off, which misses. On metals the outcome was right for 42 of 43 molecules that react on heating, and 18 of 27 that leave whole, which misses. Another 5 of its slowest cases hadn't ended. No rate was checked for a precursor of Mo, Ru or Hf, on a native oxide, or for any precursor on a layer. These are calculated steps on ideal slabs, and no forecast of whether or where a film grows, even where the methods agree. A rule that we built on such steps called 22 of 50 published cases of selective deposition rightly (44%), where always saying “no selectivity” gets 25."], "members": [{"member": "AcOH [acetic acid]", "note": "C₂H₃O₂* + H₂O → AcOH + OH*. Its top is no saddle, but a structure on the way that stands in for one, so it's rough. An estimate of a top's vibrations is raised by 0.18 eV at 500 K, which is the median excess of the calculated ones in like losses. D3's coefficients for Mo switch near these structures, by a step of about 0.17 eV for each such atom, so HSE06-D3(BJ)'s values are less sure. The layer is crowded, in that its weakest molecule gains 0.6 eV less than a lone one in r²SCAN+rVV10. Any one molecule's loss can relieve that, so a fast loss may only thin the layer.", "r²SCAN+rVV10": 0.07, "rev-vdW-DF2": 0.08, "optB88-vdW": 0.06, "HSE06-D3(BJ)": 0.13, "ωB97M-V": 0.18}, {"member": "BuPO₃H₂ [butylphosphonic acid]", "note": "C₄H₁₀O₃P* + H₂O → BuPO₃H₂ + OH*. Its top is no saddle, but a structure on the way that stands in for one, so it's rough. An estimate of a top's vibrations is raised by 0.18 eV at 500 K, which is the median excess of the calculated ones in like losses. In r²SCAN+rVV10 its products lie 0.22 eV above that top, which can matter more to its rate. D3's coefficients for Mo switch near these structures, by a step of about 0.18 eV for each such atom, so HSE06-D3(BJ)'s values are less sure. The layer is crowded, in that its weakest molecule gains 0.4 eV less than a lone one in r²SCAN+rVV10. Any one molecule's loss can relieve that, so a fast loss may only thin the layer.", "r²SCAN+rVV10": 0.87, "rev-vdW-DF2": 0.84, "optB88-vdW": 0.81, "HSE06-D3(BJ)": 0.7, "ωB97M-V": 0.95}, {"member": "EtOH [ethanol]", "note": "C₂H₅O* + H₂O → EtOH + OH*. D3's coefficients for Mo switch near these structures, by a step of about 0.17 eV for each such atom, so HSE06-D3(BJ)'s values are less sure. The layer is crowded, in that its weakest molecule gains 0.3 eV less than a lone one in r²SCAN+rVV10. Any one molecule's loss can relieve that, so a fast loss may only thin the layer.", "r²SCAN+rVV10": 0.25, "rev-vdW-DF2": 0.33, "optB88-vdW": 0.28, "HSE06-D3(BJ)": 0.27, "ωB97M-V": 0.43}, {"member": "SiMe₂(NMe₂)₂ [bis(dimethylamino)dimethylsilane]", "note": "C₄H₁₂NSi* + H₂O → C₄H₁₃NOSi + H*. Its top is no saddle, but a structure on the way that stands in for one, so it's rough. An estimate of a top's vibrations is raised by 0.18 eV at 500 K, which is the median excess of the calculated ones in like losses. In r²SCAN+rVV10 its products lie 1.05 eV above that top, which can matter more to its rate. D3's coefficients for Mo switch near these structures, by a step of about 0.17 eV for each such atom, so HSE06-D3(BJ)'s values are less sure. The layer is crowded, in that its weakest molecule gains 0.3 eV less than a lone one in r²SCAN+rVV10. Any one molecule's loss can relieve that, so a fast loss may only thin the layer.", "r²SCAN+rVV10": -0.17, "rev-vdW-DF2": -0.13, "optB88-vdW": -0.16, "HSE06-D3(BJ)": -0.07}, {"member": "SiMe₃(NMe₂) [(dimethylamino)trimethylsilane]", "note": "C₃H₉OSi* + H₂O → C₃H₁₀OSi + OH*. A stretch of its way has no located saddle, and a higher one may lie there. In r²SCAN+rVV10 its products lie 0.59 eV above that top, which can matter more to its rate. D3's coefficients for Mo switch near these structures, by a step of about 0.18 eV for each such atom, so HSE06-D3(BJ)'s values are less sure. The layer is crowded, in that its weakest molecule gains 0.5 eV less than a lone one in r²SCAN+rVV10. Any one molecule's loss can relieve that, so a fast loss may only thin the layer. ", "r²SCAN+rVV10": 0.15, "rev-vdW-DF2": 0.19, "optB88-vdW": 0.13, "HSE06-D3(BJ)": 0.03, "ωB97M-V": 0.23}, {"member": "aniline", "note": "C₆H₆N* + H₂O → aniline + OH*. Its top is no saddle, but a structure on the way that stands in for one, so it's rough. An estimate of a top's vibrations is raised by 0.18 eV at 500 K, which is the median excess of the calculated ones in like losses. D3's coefficients for Mo switch near these structures, by a step of about 0.18 eV for each such atom, so HSE06-D3(BJ)'s values are less sure.", "r²SCAN+rVV10": 0.12, "rev-vdW-DF2": 0.16, "optB88-vdW": 0.16, "HSE06-D3(BJ)": 0.54}, {"member": "hexyne [3-hexyne]", "note": "C₆H₁₁O* + H₂O → C₆H₁₂O + OH*. A stretch of its way has no located saddle, and a higher one may lie there. D3's coefficients for Mo switch near these structures, by a step of about 0.18 eV for each such atom, so HSE06-D3(BJ)'s values are less sure. The layer is crowded, in that its weakest molecule gains 0.3 eV less than a lone one in r²SCAN+rVV10. Any one molecule's loss can relieve that, so a fast loss may only thin the layer. The C₆H₁₂O that leaves is the enol. The ketone wasn't searched, and may leave sooner.", "r²SCAN+rVV10": 0.8, "rev-vdW-DF2": 0.86, "optB88-vdW": 0.84, "HSE06-D3(BJ)": 1.05}]}, {"quantity": "the fastest reaction's barrier from the bound molecule, in eV", "methods_and_checks": ["Each member is the first loss from one small, full layer, of a molecule from its better-held half (or of the nearest pairs, for a disulfide). A molecule's going back as it came is left out of the losses by heat. Which sorts were searched depends on what lies near those molecules, such as a proton of the face's, so a difference between members may be their packings' doing. A lower path, or another reaction altogether, may exist. Plane-wave PAW DFT on slabs in the DFT code. Learned potentials proposed the structures, r²SCAN+rVV10 converged them, and any other method is a single point on those. Energies have no zero-point terms. The fastest of the searched reactions is taken for each member, by transition-state theory at 250 °C and 10 Pa, so its sort can change along the series. No rate can exceed the gas's collisions with a site. A star marks what is bound to the surface, and an amorphous face is one small patch, whose sites may not be typical. A product can fall back until its by-product leaves, or until a further step uses it up, which is assumed to take a second. An H atom that splits off an arriving molecule on a metal is assumed not to return. This method's transition states missed our check against measurements: r²SCAN+rVV10 put 18 of 19, mostly of small molecules on silicon and metals, lower against the gas than experiments do, and was off by 0.38 eV on average (76% of their mean size, or 3.7 decades in a rate at 250 °C), and rev-vdW-DF2 by 0.30 eV (59%). A second check judged r²SCAN+rVV10's mean errors by pass marks that we fixed beforehand. Its measurements are mostly of small molecules, and its desorptions mostly of weakly bound ones, near 200 K. The 55 free-energy barriers to desorption from metals were 22% off, mostly too high, which passes, but is no better than guessing one value for all (rev-vdW-DF2 was 30% off, mostly too low, and misses). Without Au and Ag r²SCAN+rVV10's error is 32%, which would miss. The 31 on bare oxides and graphite were 18% off, which passes (rev-vdW-DF2 was 29% off, and misses). The 20 prefactors of desorption were 1.5 decades off, mostly too high, which only just passes, but is no better than guessing one value for all. The 16 free-energy barriers to a first reaction on metals were 26% off, mostly too low, which misses (rev-vdW-DF2 was 26% off, mostly too low, and misses). The 14 free-energy barriers to a layer's decomposition on metals were 51% off, mostly too high, which misses, and is no better than guessing one value for all (rev-vdW-DF2 was 50% off, and misses). The worst was four times too high, in a perfect layer that left its fragments no free site, and 3 more layers gave no value. The 10 chances that a precursor reacts at a collision were 4.2 decades off, too high in 8, which misses, and is no better than guessing one value for all (rev-vdW-DF2 was 4.0 decades off, too high in 8, and misses). About half of those references are our estimates from the dose that saturates a face, whereas the calculation is for its best site. The 12 chances that H₂ or CH₄ reacts at a collision with a metal were 1.6 decades off, too high in 12, which passes (rev-vdW-DF2 was 1.0 decades off, too high in 10, and passes). The 43 full layers' densities were 27% off, which misses. On metals the outcome was right for 42 of 43 molecules that react on heating, and 18 of 27 that leave whole, which misses. Another 5 of its slowest cases hadn't ended. No rate was checked for a precursor of Mo, Ru or Hf, on a native oxide, or for any precursor on a layer. These are calculated steps on ideal slabs, and no forecast of whether or where a film grows, even where the methods agree. A rule that we built on such steps called 22 of 50 published cases of selective deposition rightly (44%), where always saying “no selectivity” gets 25."], "members": [{"member": "AcOH [acetic acid]", "note": "C₂H₃O₂* + H₂O → AcOH + OH*. Its top is no saddle, but a structure on the way that stands in for one, so it's rough. An estimate of a top's vibrations is raised by 0.18 eV at 500 K, which is the median excess of the calculated ones in like losses. D3's coefficients for Mo switch near these structures, by a step of about 0.17 eV for each such atom, so HSE06-D3(BJ)'s values are less sure. The layer is crowded, in that its weakest molecule gains 0.6 eV less than a lone one in r²SCAN+rVV10. Any one molecule's loss can relieve that, so a fast loss may only thin the layer.", "r²SCAN+rVV10": 0.53, "rev-vdW-DF2": 0.45, "optB88-vdW": 0.48, "HSE06-D3(BJ)": 0.52, "ωB97M-V": 0.61}, {"member": "BuPO₃H₂ [butylphosphonic acid]", "note": "C₄H₁₀O₃P* + H₂O → BuPO₃H₂ + OH*. Its top is no saddle, but a structure on the way that stands in for one, so it's rough. An estimate of a top's vibrations is raised by 0.18 eV at 500 K, which is the median excess of the calculated ones in like losses. In r²SCAN+rVV10 its products lie 0.22 eV above that top, which can matter more to its rate. D3's coefficients for Mo switch near these structures, by a step of about 0.18 eV for each such atom, so HSE06-D3(BJ)'s values are less sure. The layer is crowded, in that its weakest molecule gains 0.4 eV less than a lone one in r²SCAN+rVV10. Any one molecule's loss can relieve that, so a fast loss may only thin the layer.", "r²SCAN+rVV10": 1.33, "rev-vdW-DF2": 1.26, "optB88-vdW": 1.28, "HSE06-D3(BJ)": 1.12, "ωB97M-V": 1.4}, {"member": "EtOH [ethanol]", "note": "C₂H₅O* + H₂O → EtOH + OH*. D3's coefficients for Mo switch near these structures, by a step of about 0.17 eV for each such atom, so HSE06-D3(BJ)'s values are less sure. The layer is crowded, in that its weakest molecule gains 0.3 eV less than a lone one in r²SCAN+rVV10. Any one molecule's loss can relieve that, so a fast loss may only thin the layer.", "r²SCAN+rVV10": 0.76, "rev-vdW-DF2": 0.68, "optB88-vdW": 0.71, "HSE06-D3(BJ)": 0.33, "ωB97M-V": 0.83}, {"member": "SiMe₂(NMe₂)₂ [bis(dimethylamino)dimethylsilane]", "note": "C₄H₁₂NSi* + H₂O → C₄H₁₃NOSi + H*. Its top is no saddle, but a structure on the way that stands in for one, so it's rough. An estimate of a top's vibrations is raised by 0.18 eV at 500 K, which is the median excess of the calculated ones in like losses. In r²SCAN+rVV10 its products lie 1.05 eV above that top, which can matter more to its rate. D3's coefficients for Mo switch near these structures, by a step of about 0.17 eV for each such atom, so HSE06-D3(BJ)'s values are less sure. The layer is crowded, in that its weakest molecule gains 0.3 eV less than a lone one in r²SCAN+rVV10. Any one molecule's loss can relieve that, so a fast loss may only thin the layer.", "r²SCAN+rVV10": 0.73, "rev-vdW-DF2": 0.62, "optB88-vdW": 0.68, "HSE06-D3(BJ)": 0.75}, {"member": "SiMe₃(NMe₂) [(dimethylamino)trimethylsilane]", "note": "C₃H₉OSi* + H₂O → C₃H₁₀OSi + OH*. A stretch of its way has no located saddle, and a higher one may lie there. In r²SCAN+rVV10 its products lie 0.59 eV above that top, which can matter more to its rate. D3's coefficients for Mo switch near these structures, by a step of about 0.18 eV for each such atom, so HSE06-D3(BJ)'s values are less sure. The layer is crowded, in that its weakest molecule gains 0.5 eV less than a lone one in r²SCAN+rVV10. Any one molecule's loss can relieve that, so a fast loss may only thin the layer. ", "r²SCAN+rVV10": 0.59, "rev-vdW-DF2": 0.53, "optB88-vdW": 0.55, "HSE06-D3(BJ)": 0.32, "ωB97M-V": 0.63}, {"member": "aniline", "note": "C₆H₆N* + H₂O → aniline + OH*. Its top is no saddle, but a structure on the way that stands in for one, so it's rough. An estimate of a top's vibrations is raised by 0.18 eV at 500 K, which is the median excess of the calculated ones in like losses. D3's coefficients for Mo switch near these structures, by a step of about 0.18 eV for each such atom, so HSE06-D3(BJ)'s values are less sure.", "r²SCAN+rVV10": 0.75, "rev-vdW-DF2": 0.6, "optB88-vdW": 0.69, "HSE06-D3(BJ)": 0.58}, {"member": "hexyne [3-hexyne]", "note": "C₆H₁₁O* + H₂O → C₆H₁₂O + OH*. A stretch of its way has no located saddle, and a higher one may lie there. D3's coefficients for Mo switch near these structures, by a step of about 0.18 eV for each such atom, so HSE06-D3(BJ)'s values are less sure. The layer is crowded, in that its weakest molecule gains 0.3 eV less than a lone one in r²SCAN+rVV10. Any one molecule's loss can relieve that, so a fast loss may only thin the layer. The C₆H₁₂O that leaves is the enol. The ketone wasn't searched, and may leave sooner.", "r²SCAN+rVV10": 1.77, "rev-vdW-DF2": 1.67, "optB88-vdW": 1.75, "HSE06-D3(BJ)": 1.8}]}, {"quantity": "the fastest reaction's effective free-energy barrier G at 250 °C and 10 Pa, in eV, such that its rate for a site is (kT/h) exp(−G/kT)", "methods_and_checks": ["Each member is the first loss from one small, full layer, of a molecule from its better-held half (or of the nearest pairs, for a disulfide). A molecule's going back as it came is left out of the losses by heat. Which sorts were searched depends on what lies near those molecules, such as a proton of the face's, so a difference between members may be their packings' doing. A lower path, or another reaction altogether, may exist. Plane-wave PAW DFT on slabs in the DFT code. Learned potentials proposed the structures, r²SCAN+rVV10 converged them, and any other method is a single point on those. Energies have no zero-point terms. The fastest of the searched reactions is taken for each member, by transition-state theory at 250 °C and 10 Pa, so its sort can change along the series. No rate can exceed the gas's collisions with a site. A star marks what is bound to the surface, and an amorphous face is one small patch, whose sites may not be typical. A product can fall back until its by-product leaves, or until a further step uses it up, which is assumed to take a second. An H atom that splits off an arriving molecule on a metal is assumed not to return. This method's transition states missed our check against measurements: r²SCAN+rVV10 put 18 of 19, mostly of small molecules on silicon and metals, lower against the gas than experiments do, and was off by 0.38 eV on average (76% of their mean size, or 3.7 decades in a rate at 250 °C), and rev-vdW-DF2 by 0.30 eV (59%). A second check judged r²SCAN+rVV10's mean errors by pass marks that we fixed beforehand. Its measurements are mostly of small molecules, and its desorptions mostly of weakly bound ones, near 200 K. The 55 free-energy barriers to desorption from metals were 22% off, mostly too high, which passes, but is no better than guessing one value for all (rev-vdW-DF2 was 30% off, mostly too low, and misses). Without Au and Ag r²SCAN+rVV10's error is 32%, which would miss. The 31 on bare oxides and graphite were 18% off, which passes (rev-vdW-DF2 was 29% off, and misses). The 20 prefactors of desorption were 1.5 decades off, mostly too high, which only just passes, but is no better than guessing one value for all. The 16 free-energy barriers to a first reaction on metals were 26% off, mostly too low, which misses (rev-vdW-DF2 was 26% off, mostly too low, and misses). The 14 free-energy barriers to a layer's decomposition on metals were 51% off, mostly too high, which misses, and is no better than guessing one value for all (rev-vdW-DF2 was 50% off, and misses). The worst was four times too high, in a perfect layer that left its fragments no free site, and 3 more layers gave no value. The 10 chances that a precursor reacts at a collision were 4.2 decades off, too high in 8, which misses, and is no better than guessing one value for all (rev-vdW-DF2 was 4.0 decades off, too high in 8, and misses). About half of those references are our estimates from the dose that saturates a face, whereas the calculation is for its best site. The 12 chances that H₂ or CH₄ reacts at a collision with a metal were 1.6 decades off, too high in 12, which passes (rev-vdW-DF2 was 1.0 decades off, too high in 10, and passes). The 43 full layers' densities were 27% off, which misses. On metals the outcome was right for 42 of 43 molecules that react on heating, and 18 of 27 that leave whole, which misses. Another 5 of its slowest cases hadn't ended. No rate was checked for a precursor of Mo, Ru or Hf, on a native oxide, or for any precursor on a layer. These are calculated steps on ideal slabs, and no forecast of whether or where a film grows, even where the methods agree. A rule that we built on such steps called 22 of 50 published cases of selective deposition rightly (44%), where always saying “no selectivity” gets 25."], "members": [{"member": "AcOH [acetic acid]", "note": "C₂H₃O₂* + H₂O → AcOH + OH*. Its top is no saddle, but a structure on the way that stands in for one, so it's rough. An estimate of a top's vibrations is raised by 0.18 eV at 500 K, which is the median excess of the calculated ones in like losses. In r²SCAN+rVV10 that rate is 10^-0.6 s⁻¹. D3's coefficients for Mo switch near these structures, by a step of about 0.17 eV for each such atom, so HSE06-D3(BJ)'s values are less sure. The layer is crowded, in that its weakest molecule gains 0.6 eV less than a lone one in r²SCAN+rVV10. Any one molecule's loss can relieve that, so a fast loss may only thin the layer.", "r²SCAN+rVV10": 1.41, "rev-vdW-DF2": 1.42, "optB88-vdW": 1.4, "HSE06-D3(BJ)": 1.47, "ωB97M-V": 1.52}, {"member": "BuPO₃H₂ [butylphosphonic acid]", "note": "C₄H₁₀O₃P* + H₂O → BuPO₃H₂ + OH*. Its top is no saddle, but a structure on the way that stands in for one, so it's rough. An estimate of a top's vibrations is raised by 0.18 eV at 500 K, which is the median excess of the calculated ones in like losses. In r²SCAN+rVV10 its products lie 0.22 eV above that top, which can matter more to its rate. In r²SCAN+rVV10 that rate is 10^-8.3 s⁻¹. D3's coefficients for Mo switch near these structures, by a step of about 0.18 eV for each such atom, so HSE06-D3(BJ)'s values are less sure. The layer is crowded, in that its weakest molecule gains 0.4 eV less than a lone one in r²SCAN+rVV10. Any one molecule's loss can relieve that, so a fast loss may only thin the layer.", "r²SCAN+rVV10": 2.21, "rev-vdW-DF2": 2.18, "optB88-vdW": 2.15, "HSE06-D3(BJ)": 2.04, "ωB97M-V": 2.29}, {"member": "EtOH [ethanol]", "note": "C₂H₅O* + H₂O → EtOH + OH*. In r²SCAN+rVV10 that rate is 10^-2.0 s⁻¹. D3's coefficients for Mo switch near these structures, by a step of about 0.17 eV for each such atom, so HSE06-D3(BJ)'s values are less sure. The layer is crowded, in that its weakest molecule gains 0.3 eV less than a lone one in r²SCAN+rVV10. Any one molecule's loss can relieve that, so a fast loss may only thin the layer.", "r²SCAN+rVV10": 1.56, "rev-vdW-DF2": 1.63, "optB88-vdW": 1.59, "HSE06-D3(BJ)": 1.57, "ωB97M-V": 1.73}, {"member": "SiMe₂(NMe₂)₂ [bis(dimethylamino)dimethylsilane]", "note": "C₄H₁₂NSi* + H₂O → C₄H₁₃NOSi + H*. Its top is no saddle, but a structure on the way that stands in for one, so it's rough. An estimate of a top's vibrations is raised by 0.18 eV at 500 K, which is the median excess of the calculated ones in like losses. In r²SCAN+rVV10 its products lie 1.05 eV above that top, which can matter more to its rate. In r²SCAN+rVV10 that rate is 10^-1.3 s⁻¹. D3's coefficients for Mo switch near these structures, by a step of about 0.17 eV for each such atom, so HSE06-D3(BJ)'s values are less sure. The layer is crowded, in that its weakest molecule gains 0.3 eV less than a lone one in r²SCAN+rVV10. Any one molecule's loss can relieve that, so a fast loss may only thin the layer.", "r²SCAN+rVV10": 1.49, "rev-vdW-DF2": 1.44, "optB88-vdW": 1.69, "HSE06-D3(BJ)": 1.63}, {"member": "SiMe₃(NMe₂) [(dimethylamino)trimethylsilane]", "note": "C₃H₉OSi* + H₂O → C₃H₁₀OSi + OH*. A stretch of its way has no located saddle, and a higher one may lie there. In r²SCAN+rVV10 its products lie 0.59 eV above that top, which can matter more to its rate. In r²SCAN+rVV10 that rate is 10^-0.6 s⁻¹. D3's coefficients for Mo switch near these structures, by a step of about 0.18 eV for each such atom, so HSE06-D3(BJ)'s values are less sure. The layer is crowded, in that its weakest molecule gains 0.5 eV less than a lone one in r²SCAN+rVV10. Any one molecule's loss can relieve that, so a fast loss may only thin the layer. ", "r²SCAN+rVV10": 1.42, "rev-vdW-DF2": 1.46, "optB88-vdW": 1.43, "HSE06-D3(BJ)": 1.3, "ωB97M-V": 1.5}, {"member": "aniline", "note": "C₆H₆N* + H₂O → aniline + OH*. Its top is no saddle, but a structure on the way that stands in for one, so it's rough. An estimate of a top's vibrations is raised by 0.18 eV at 500 K, which is the median excess of the calculated ones in like losses. In r²SCAN+rVV10 that rate is 10^-0.6 s⁻¹. D3's coefficients for Mo switch near these structures, by a step of about 0.18 eV for each such atom, so HSE06-D3(BJ)'s values are less sure.", "r²SCAN+rVV10": 1.41, "rev-vdW-DF2": 1.44, "optB88-vdW": 1.44, "HSE06-D3(BJ)": 1.82}, {"member": "hexyne [3-hexyne]", "note": "C₆H₁₁O* + H₂O → C₆H₁₂O + OH*. A stretch of its way has no located saddle, and a higher one may lie there. In r²SCAN+rVV10 that rate is 10^-6.4 s⁻¹. D3's coefficients for Mo switch near these structures, by a step of about 0.18 eV for each such atom, so HSE06-D3(BJ)'s values are less sure. The layer is crowded, in that its weakest molecule gains 0.3 eV less than a lone one in r²SCAN+rVV10. Any one molecule's loss can relieve that, so a fast loss may only thin the layer. The C₆H₁₂O that leaves is the enol. The ketone wasn't searched, and may leave sooner.", "r²SCAN+rVV10": 2.02, "rev-vdW-DF2": 2.07, "optB88-vdW": 2.06, "HSE06-D3(BJ)": 2.26}]}]}